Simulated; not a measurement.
{"material": "amorphous Hf₆₀Al₂₀Zr₂₀ oxide", "nominal_atomic_percent": {"Al": 6.9, "Hf": 20.69, "O": 65.52, "Zr": 6.9}, "how_its_cells_were_made": "The learned potential PET-MAD-S 1.6 cooled 6 melts of about 101 atoms (starting temperature 4000 to 4300 K) at 89 to 280 K/ps, with its pressure corrected to DFT's, to 45% of their starting temperature, and then to 300 K in a few ps. VASP, in r²SCAN+rVV10 without spin, then relaxed each glass's atoms and volume at 0 K. Springs kept the hot anions from pairing. So fast a quench leaves more disorder than a real glass has, and the composition may really crystallise or unmix.", "cell": "Number 2 of 6. One cell's values scatter about the glass's.", "atoms_in_the_cell": {"Al": 8, "Hf": 20, "O": 66, "Zr": 7}, "structure": {"method": "A learned potential's quench, last relaxed in r²SCAN+rVV10 by our DFT code.", "cubic_cell_side_angstrom": 10.606, "positions_angstrom": {"Al": [[6.87, 8.25, 1.36], [6.12, 9.32, 9.04], [4.12, 2.55, 2.31], [7.01, 3.27, 10.34], [8.09, 5.55, 7.16], [10.25, 3.84, 6.19], [1.27, 5.06, 10.5], [4.6, 1.26, 8.99]], "Hf": [[3.69, 9.84, 1.78], [0.06, 6.68, 5.16], [4.28, 2.14, 5.73], [6.61, 0.72, 1.11], [2.26, 4.73, 7.04], [1.52, 9.83, 4.9], [7.85, 2.17, 6.36], [9.19, 5.7, 1.77], [9.32, 1.49, 3.73], [6.95, 6.79, 4.77], [7.17, 6.26, 10.04], [3.55, 7.07, 4.53], [0.94, 1.84, 0.95], [4.43, 9.7, 6.38], [5.31, 4.4, 7.96], [1.57, 9.67, 9.94], [8.98, 9.68, 6.78], [1.55, 3.95, 3.52], [9.05, 0.19, 9.65], [6.48, 3.91, 3.18]], "O": [[1.49, 7.9, 4.04], [7.58, 8.63, 5.7], [5.55, 0.09, 9.97], [5.25, 5.79, 3.95], [5.37, 2.81, 9.52], [0.72, 8.68, 1.09], [3.95, 5.85, 7.42], [2.74, 5.57, 3.12], [1.9, 5.61, 8.85], [0.01, 4.65, 4.62], [5.05, 5.75, 9.81], [7.94, 9.72, 0.63], [8.17, 0.36, 5.35], [7.72, 9.59, 8.38], [8.48, 7.31, 0.85], [8.51, 6.67, 8.48], [0.45, 0.86, 9.42], [4.79, 4.06, 1.72], [1.17, 3.35, 10.38], [10.46, 6.12, 10.35], [2.87, 8.61, 5.88], [2.42, 2.65, 2.23], [6.44, 5.77, 6.58], [10.33, 10.2, 3.72], [8.7, 6.27, 5.6], [3.54, 7.8, 2.55], [6.82, 2.69, 1.61], [9.89, 2.25, 5.45], [0.13, 5.56, 7.0], [10.01, 0.42, 1.05], [3.62, 3.17, 7.51], [4.88, 2.78, 3.89], [6.17, 6.6, 1.5], [1.86, 8.14, 8.59], [7.86, 5.39, 3.3], [5.27, 0.35, 4.93], [0.89, 3.18, 7.3], [10.09, 7.18, 2.99], [10.57, 2.61, 2.66], [7.66, 2.71, 4.28], [10.35, 8.14, 6.5], [7.93, 4.66, 0.57], [2.59, 3.36, 5.14], [2.83, 0.62, 6.06], [0.39, 10.58, 6.52], [4.83, 8.6, 8.04], [4.66, 1.08, 1.63], [7.13, 4.49, 8.88], [2.72, 10.33, 3.44], [7.66, 8.28, 3.1], [5.26, 8.26, 4.94], [5.74, 9.52, 2.07], [2.23, 0.34, 0.82], [3.36, 8.73, 0.01], [8.86, 1.05, 7.75], [6.0, 3.06, 6.48], [7.84, 0.38, 2.8], [6.28, 8.07, 10.2], [8.66, 3.91, 6.92], [10.19, 9.06, 9.18], [2.1, 6.06, 5.55], [7.82, 1.69, 10.22], [5.14, 0.76, 7.38], [2.91, 0.55, 8.83], [2.62, 6.2, 0.49], [0.61, 5.13, 1.85]], "Zr": [[4.36, 5.95, 1.6], [3.55, 7.12, 9.13], [1.45, 7.09, 2.11], [0.02, 7.05, 8.55], [9.5, 9.23, 2.03], [1.42, 1.3, 7.6], [6.78, 9.84, 4.19]]}}, "density": {"method": "The volume that VASP's r²SCAN+rVV10 gave after the learned potential's quench.", "known_error": "It was 4% from the measured density (root mean square) in 45 oxide glasses and dense films.", "g_per_cm3": 7.63}, "thermal_conductivity": {"method": "Calculated by the harmonic theory of Allen and Feldman, in r²SCAN+rVV10 without spin, by our plane-wave PAW DFT code. That relaxed the cell's atoms again at its volume, to 0.003 eV/Å, and found its force constants by perturbation theory, at 500 eV and Γ. They were interpolated to 4×4×4 wavevectors, with the long-ranged forces of the Born charges. A mode's diffusivity sums its couplings to the others by the heat flux, and we gave that sum's delta function a Gaussian's standard deviation of 1.2 meV, which is four spacings of the lower half of the modes. The modes have Bose–Einstein statistics, and the structure is frozen at every temperature. Anharmonicity, the long free paths of sound waves, any electrons' heat and a film's interfaces are left out.", "known_error": "It usually reads low, and it failed its check on films. For about 55 bulk oxide glasses at room temperature, it gave a median 0.8 of the measured value, and 0.65 to 1.1 for eight in ten. About a quarter of those were measured as diffusivities, which we multiplied by our own heat capacities. For 19 oxide and nitride films the median was 0.8 too, but that range was 0.5 to 1.6, and it predicted the changes between one laboratory's films no better than assuming none. In–Zn and In–Ga–Zn oxides read 0.45 to 0.75, and no oxide of Hf or Zr could be checked. Other temperatures are nearly unchecked, and the cold values can be much lower still, as Si₃N₄'s was at 100 K.", "at_300_k_w_per_m_k": 0.916, "along_x_y_and_z_at_300_k_w_per_m_k": [0.955, 0.918, 0.877], "by_temperature_w_per_m_k": {"100 K": 0.419, "150 K": 0.601, "200 K": 0.741, "250 K": 0.843, "300 K": 0.916, "400 K": 1.01, "500 K": 1.06, "600 K": 1.09}}, "dielectric_response": {"method": "Perturbation theory in r²SCAN+rVV10 by our DFT code, on a shifted 2×2×2 mesh, with the ions' part from the harmonic modes at Γ. One soft mode can dominate that part in a cell.", "known_error": "These weren't themselves checked against measurements. In 356 oxide cells both constants were a median 2% above those of a method in VASP, whose static constant erred by about 25% against measured oxides. That one was 1.6 to 1.8 times too high for five of nine films with much La or Zr, and only 0.4 to 0.6 of the four highest measured constants, those of Nb₂O₅, SrTa₂O₆, LaLuO₃ and a bismuth borate.", "electronic_dielectric_constant": 4.21, "static_dielectric_constant": 18.7, "mean_born_charges_e": {"Al": 3.07, "Hf": 4.93, "O": -2.39, "Zr": 4.94}}, "notes_on_the_results": {"remarks": ["1 of the 6 melts showed Bragg peaks at first, and ended amorphous only when cooled again, faster."]}, "run_times": ["r²SCAN+rVV10 relaxation, perturbation theory with a field and Allen–Feldman sums in our DFT code (101 atoms): 765 s on 16 vCPUs (AMD EPYC)."]}